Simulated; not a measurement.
{"formula": "Pd4AgP", "space_group": "C2/c", "property": "orbital make-up of the electronic states", "method": {"name": "r²SCAN, with Löwdin's projections of the states", "program": "our DFT code", "known_error": "In our tests on 61 crystals, our DFT code and VASP agreed within 0.05 eV on a centre and 1 point on a share nine times in ten, but another choice of orbitals often changes a share by 10 to 60% of itself, and typically moves a centre by 0.1 eV, or by 0.3 for an early metal's d and 0.7 for a metal's p."}, "notes": ["Our DFT code projects the states on free atoms' orbitals, made orthogonal by Löwdin's method, and our own script averages over energy, so counts and shares are approximate.", "A shell's centre is the mean energy of the middle 80% of its filled states, over all its element's atoms, and its marks are the means around their 10% and 90% points. Its count includes its share of the bonds, so a formally empty shell has one too.", "Energies are from the Fermi level, and states are counted down to −12 eV, or −17 for P 3p. A shell may have gaps between its marks, so its centre is a mean and needn't be a level. Weight in a distant band can pull a mark far out, and the centre too.", "Densities of states are of both spins, and are converged to about 5%, except beside narrow peaks and in dips. Those at the Fermi level are averaged over about 0.1 eV, so beside a steep edge they take in its tail.", "The rest of the states lies in shells that aren't named, such as most elements' outer s, or in no orbital, as between the atoms. Most metals' empty p shells aren't projected on, so their neighbours' counts and shares take in part of that weight."], "values": {"filled_shells": {"Pd 4d": {"electrons_per_atom": 9.2, "centre_eV": -3.01, "lower_mark_eV": -5.3, "upper_mark_eV": -1.3}, "Ag 4d": {"electrons_per_atom": 9.9, "centre_eV": -4.23, "lower_mark_eV": -5.1, "upper_mark_eV": -2.4}, "P 3p": {"electrons_per_atom": 3.3, "centre_eV": -5.61, "lower_mark_eV": -7.1, "upper_mark_eV": -1.2}}, "states_at_the_fermi_level_per_eV_per_atom": 0.35, "mean_states_per_eV_per_atom_in_ranges_from_the_fermi_level": {"−1.5 to 0 eV": 0.71, "−0.3 to 0 eV": 0.38, "0 to 0.3 eV": 0.33, "0 to 1.5 eV": 0.32}, "shares_at_the_fermi_level_percent": {"Pd 4d": 46, "P 3p": 19, "Ag 4d": 3, "the rest": 32}, "states_at_the_fermi_level_per_eV_per_atom_of_its_element": {"Pd 4d": 0.24, "Ag 4d": 0.067, "P 3p": 0.39}}, "structure": {"cell": {"a": 13.263, "b": 5.203, "c": 5.682, "beta": 103.39}, "sites": [["Pd", "8f", 0.0893, 0.0857, 0.9378], ["Pd", "8f", 0.1825, 0.3859, 0.617], ["Ag", "4e", 0, 0.4085, 0.25], ["P", "4c", 0.25, 0.25, 0]], "relaxed_in": "r²SCAN", "starting_structure": "a calculated one from the Alexandria database"}, "ground_state": {"method": "r²SCAN", "program": "our DFT code", "energy_above_hull_meV_per_atom": 83, "magnetic_order": "none"}, "notes_on_the_results": {"notes": ["Within 1.5 eV of the Fermi level the density of states, per eV and atom and averaged over about 0.1 eV, is highest (1.78) at −1.40 eV. Within 1.5 eV of the Fermi level it is lowest (0.24) at +1.45 eV."]}, "run_times": {"this_property": ["Our DFT code, r²SCAN single point with density of states (12 atoms, 448 k-points, 2,352-point k-mesh for the density of states): 2.2 min on 16 vCPUs (Intel Xeon)."]}}